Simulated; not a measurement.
{"material": "P6₃/mmc AuSn(10-10) on P6/mmm SrAg₅(10-10)", "family": "joints between two conductors", "design": {"substrate": "SrAg5", "film": "AuSn", "fit": 1}, "method": "One abrupt interface between two stoichiometric slabs in vacuum, at 0 K, with the film strained to the substrate. Indices are on the axes of each space group's standard setting. Each crystal was relaxed beforehand in r²SCAN+rVV10 in VASP. The learned potential PET-MAD ranked its faces and endings, and with D3 chose the arrangement, and but for magnetic metals and some other magnets set the film's thinning and inner displacements and each slab's far face, which DFT holds as they are. r²SCAN+rVV10 in our DFT code (PAW, 480 eV, dipole correction) relaxed up to 6 Å on each side of the interface, and the same atoms of each slab alone, for up to three pairs of endings. The values are those of the pair with the highest work of separation less the cost of its two cuts, which is the potential's less what the bare slabs gain in DFT.", "check_against_measurements": {"summary": "The works were compared with published values for 30 pairs. The 6 pairs of solid elements, whose values rest on estimated surface energies, were 0.27 J/m² off (root mean square), but the 24 of a metal on a carbide, nitride or boride, mostly measured as liquid drops and then raised by 28% (the median by which the solid metals' calculated surface energies exceed their liquids' measured surface tensions), were 1.3 J/m² too high on average, and their differences hardly beat predicting none (1.15 against 1.26 J/m²). The work functions of 41 faces, nearly all of elements, were 0.31 eV off, and 0.11 eV too low on average. Works between other compounds, and the distance, are unchecked. About a fifth of the library was added after this comparison: most of its magnets, ordered alloys and semimetals, every crystal of over 24 atoms, and those with Pr, Nd or a noble gas.", "properties": {"work of separation": {"bar": "missed, with an error in a change of 1.18 J/m², against a bar of 0.45 and 1.44 for predicting no change", "least_change_taken_as_resolved": "1.45 J/m²"}, "contact potential": {"bar": "missed, with an error in a change of 0.41 eV, against a bar of 0.30 and 0.82 for predicting no change", "least_change_taken_as_resolved": "0.45 eV"}}}, "warnings": ["Nothing tests how far the two crystals would react in time, or whether this interface could be grown. Other faces, endings or oxygen contents can give very different values."], "substrate": {"formula": "SrAg5", "space_group": "P6/mmm", "lattice_lengths_A": [5.697, 5.697, 4.548], "face": "(10-10)", "cells_in_the_ending": 1, "outer_planes_before_relaxing": "SrAg, Ag at 1.6 Å, Ag₂ at 2.5 Å", "on_the_relaxed_bare_face": "each element's outermost atom lies at a depth of 0.0 Å for Ag and 0.0 Å for Sr", "bare_work_function_eV": 3.1}, "film": {"formula": "AuSn", "space_group": "P6_3/mmc", "lattice_lengths_A": [4.334, 4.334, 5.586], "face": "(10-10)", "cells_in_the_ending": 1, "outer_planes_before_relaxing": "Sn, Au₂ at 1.3 Å, Sn at 2.5 Å", "on_the_relaxed_bare_face": "each element's outermost atom lies at a depth of 0.0 Å for Sn and 1.1 Å for Au", "note": "The lattice lengths are the unstrained crystal's, and the bare levels the strained film's.", "bare_work_function_eV": 4.37}, "fit": "1 cell of AuSn(10-10) on 1 of SrAg₅(10-10), with [1-210] along [0001], in 25.9 Å² and 34 atoms; the film is strained by +4.9% and +2.0% in the plane and −4.2% along its normal", "values": {"work_of_separation_J_per_m2": 1.84, "shortest_distance_across_A": 2.87, "contact_potential_eV": 1.27}, "standard_errors": {}, "definitions": {"work_of_separation_J_per_m2": "The energy to part the interface into two relaxed slabs, with the film still strained.", "shortest_distance_across_A": "The shortest distance between an atom of the substrate and one of the film.", "contact_potential_eV": "The film's work function less the substrate's, on the bare faces that join."}, "search": ["the learned potential PET-MAD, with D3's dispersion, relaxed 32 placings of 2 pairs of endings, and has a work of separation of 2.02 J/m² for this one", "SrAg₅ ends, before relaxing and in one cell of its face, in SrAg, Ag at 1.6 Å, Ag₂ at 2.5 Å", "AuSn ends, before relaxing and in one cell of its face, in Sn, Au₂ at 1.3 Å, Sn at 2.5 Å"], "other_endings": ["in the same DFT with SrAg₅ ending in Ag, Ag₂ at 0.8 Å, Ag at 1.6 Å, which ranks 0.17 J/m² behind: contact potential +0.20 eV and work of separation 1.67 J/m², with a bare work function of 4.17 eV for SrAg₅ and Sn–Ag nearest across (its joined cell's furthest atom, of Sn, moved 0.16 Å)"], "bonding": "shortest distance across 2.87 Å (Sn–Ag, the film's atom first); contacts within 1.17 times their covalent radii and 0.7 Å of both atoms' shortest: Sn–Ag 7.7 per nm² at 2.87–2.88 Å, Au–Ag 7.7 per nm² at 2.97–3.00 Å, Sn–Sr 11.6 per nm² at 3.32–3.69 Å, Au–Sr 7.7 per nm² at 3.66–3.68 Å", "structure": {"cell_A": [[4.548, 0.0, 0.0], [0.0, 5.697, 0.0], [0.0, 0.0, 40.32]], "symbols": "Ag Ag Ag Ag Sr Ag Ag Ag Ag Ag Sr Ag Ag Ag Ag Ag Sr Ag Sn Au Au Sn Sn Au Au Sn Sn Au Au Sn Sn Au Au Sn", "substrate_atoms": 18, "positions_from_the_learned_potential_A": [[4.54, 0.0, 6.57], [2.27, 1.39, 7.3], [2.27, 4.32, 7.31], [4.54, 2.85, 7.92], [4.54, 0.0, 9.69], [2.27, 2.85, 9.68], [0.0, 2.85, 11.31], [2.27, 4.27, 12.13], [2.27, 1.42, 12.13], [0.0, 5.7, 12.95], [0.0, 2.85, 14.6], [2.27, 0.0, 14.6], [0.01, 0.0, 16.22], [2.28, 1.42, 17.03], [2.28, 4.28, 17.04], [0.01, 2.85, 17.83], [4.54, 0.0, 19.51], [2.29, 2.84, 19.48], [2.33, 0.0, 33.75], [0.06, 1.43, 32.75], [0.06, 4.27, 32.74], [2.33, 2.85, 31.8], [0.04, 0.0, 30.26], [2.32, 1.43, 29.26], [2.31, 4.28, 29.26], [0.04, 2.85, 28.14], [2.31, 0.0, 26.77], [0.04, 1.43, 25.68], [0.04, 4.27, 25.69], [2.31, 2.85, 24.57], [0.03, 0.01, 23.23], [2.3, 1.36, 22.03], [2.3, 4.33, 22.06], [0.03, 2.85, 21.22]], "relaxed_positions_A": [[4.54, 0.0, 6.57], [2.27, 1.39, 7.3], [2.27, 4.32, 7.31], [4.54, 2.85, 7.92], [4.54, 0.0, 9.69], [2.27, 2.85, 9.68], [0.0, 2.85, 11.31], [2.27, 4.27, 12.13], [2.27, 1.42, 12.13], [0.0, 5.7, 12.95], [0.0, 2.85, 14.6], [2.27, 0.0, 14.6], [0.0, 0.0, 16.25], [2.28, 1.42, 17.05], [2.28, 4.28, 17.06], [0.01, 2.85, 17.85], [4.54, 0.0, 19.54], [2.29, 2.84, 19.5], [2.32, -0.0, 33.76], [0.04, 1.43, 32.75], [0.04, 4.26, 32.75], [2.32, 2.85, 31.81], [0.03, -0.0, 30.27], [2.3, 1.42, 29.27], [2.3, 4.27, 29.27], [0.03, 2.85, 28.15], [2.3, -0.0, 26.78], [0.02, 1.42, 25.68], [0.03, 4.27, 25.69], [2.3, 2.84, 24.6], [0.02, 0.0, 23.23], [2.29, 1.37, 22.08], [2.29, 4.31, 22.11], [0.02, 2.85, 21.26]], "largest_force_eV_per_A": 0.048}, "run_times": ["structure search with the learned potential PET-MAD and D3 (34 atoms): 98 s on 16 vCPUs (AMD EPYC).", "r²SCAN+rVV10 relaxation of a slab in our DFT code, 5 runs (16 to 34 atoms): 34 to 92 s each on 16 vCPUs (AMD EPYC).", "r²SCAN+rVV10 single point of a slab in our DFT code, 5 runs (16 to 34 atoms): 27 to 79 s each on 16 vCPUs (AMD EPYC, Intel Xeon)."]}